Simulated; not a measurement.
{"film": "IrAl", "face": "IrAl(110)", "precursor": "Ir(CH2CHCH2)(CO)3", "co_reactants": ["AlCl3", "H2"], "about": "A calculated cycle of thermal atomic layer deposition (ALD), in growth on one face of the film itself, so it says nothing of nucleation on another material. Its values are calculated, and use a measurement only where they say so. The precursor and the process may never have been tried, and volatility wasn't calculated. * marks an adsorbed species, (g) a gas and (s) a solid. Formulas show which atoms are joined, and no multiple bonds.", "caveat": "In rev-vdW-DF2's tests of this slab with Cl, CO and an adatom, a finer k-mesh than the energies' moved an energy of adsorption by up to 0.04 eV (2.2%), a wider cell (where the site was the same) by 0.02 eV (1.0%), and more held layers by 0.08 eV (4.1%), where the percentages are of those energies' mean size.", "series": ["Thermal ALD on IrAl(110) with AlCl3 and then H2, in which the metal's precursor changes", "Thermal ALD on IrAl(110) from Ir(CH2CHCH2)(CO)3, in which the co-reactant changes", "Thermal ALD from Ir(CH2CHCH2)(CO)3 and AlCl3 and then H2, in which the film or its face changes"], "conditions": "Ir(CH2CHCH2)(CO)3 at 10 Pa for 2 s, then AlCl3 at 100 Pa for 10 s, then H2 at 100 Pa for 10 s, each followed by 5 s in vacuum. Single AlCl3 units are in equilibrium with larger molecules, which are taken to land as such units with no barrier.", "method": {"slab": "The slab was cut from the crystal at rev-vdW-DF2's lattice (a = 3.006 Å), and is 6.5 Å thick, with its lowest 50% of atoms held and Al and Ir outermost. In rev-vdW-DF2 it had the lowest surface energy, by only 1 to 3%, of 8 endings of 5 low-index faces that aren't polar, each in its smallest cell, at chemical potentials midway between those of the film's equilibria with its two neighbouring solids.", "dft": "Plane-wave PAW DFT in our DFT code. Each adsorbed fragment and each step was calculated alone on a slab about 11 to 14 Å wide. Learned potentials proposed poses and paths, and rev-vdW-DF2 gave the structures and the adsorbates' harmonic vibrations. r²SCAN+rVV10, optB88-vdW and RPBE are single points on those. optB88-vdW is close kin to rev-vdW-DF2, so their agreement shows little. RPBE has no dispersion, and can leave a molecule unbound on those structures, which acts as a false barrier to its landing, so its kinetics means little for bulky precursors.", "network": "The steps were listed by rule: the loss of each ligand, the scissions of small fragments, chosen transfers of H and of ligands, and the ways to volatile products. A step outside that list may be faster. A metal complex or silane that any of our cycles doses is taken only in the pose in which it lands, even where a step makes it on the face. Some have a form that is lower by 0.2 to about 2 eV, so such a step can be far too slow. A larger ligand breaks down only by the one or two routes that a rough search with the learned potential PET-MAD found easiest, and takes H in one order. That choice matters: for one Ru precursor, adding other cycles' carbon fragments cut the growth 7 to 600 times, and the precursor's own deposition thousands of times. The co-reactant by itself runs on all this cycle's steps, which depend on the precursor's ligands, so its own deposit, and whether growth counts as self-limited, can differ greatly between cycles on one face.", "rates": "Harmonic transition-state theory, on the adsorbates' own modes less a saddle's lowest, with those under 50 cm⁻¹ raised to that, and ideal gases with their full entropy. There's no tunnelling, and equivalent paths count once. Diffusion and a molecule's landing in its adsorbed state are assumed to have no barrier. An atom joins or leaves a solid, with no barrier, as a bare adatom. On a flat face a lone one usually lies well above the solid, so the last ligand may leave more easily at a real step or island. A metal atom can also do so with one of the face's O, as at a kink, and in a further run with one halogen. Either can give etching, which may or may not be real. Where DFT's layers of a compound film's own elements, or of Al or Zn, gather into islands, atoms also pass straight between those and the solids, which can speed etching as well as growth, though a step's values are a lone adatom's. Other atoms first have to leave theirs.", "simulation": "Our own mean-field rate equations, with 15 sites a nm² and nothing fitted to measurements, ran from the clean face for up to 100 cycles. Residues can go on building up for thousands, so even a growth that isn't marked as still changing may later fall, or stop. By-products never return, one with a metal, Si or B but no C or H leaves no faster than its vapour pressure in that functional allows (where it isn't also a reactant, and the calculated solids and 100 Pa of O2 can make it up; RPBE's is often many powers of ten above the others', and can give false etching), and the face keeps its structure. In a cycle, residues stay on top and block the face, and a solid that their chemical potentials favour is only noted. The precursor was also run by itself, on the steps that all its cycles on this face share, and once more with its metal's carbides, nitrides, oxides and phosphides free to grow and one atomic layer of the film within reach. Any carbon of its own can also become graphite, with no barrier, in a third such run, and in no other. In those three its own O, and its N except on a nitride, are crowded as its other fragments are. No other solid has a surface of its own, so the model can miss the growth of an oxide that ends a real window. The cycles ended sooner only where they repeated exactly, or were very slow to integrate. Any others are marked as still changing if their deposit varied by over 5% plus 0.005 atoms a nm² in the last 30, unless they swing. A swing's mean can depend on the time steps. The metal and each calculated compound of the film's two elements can grow, with no barrier to nucleation or to mixing, though a bare metal atom reaches a compound only through its pure solid, and one atomic layer of the earlier film can react in each cycle, or in the whole of a reactant's run by itself. Many windows rest on that depth. Bare foreign adatoms that are under 1e-20 a site name no solid, unless the face also holds islands of them, or bare carbon chains. A gas whose solids weren't calculated is assumed to have another halide's vapour pressure: IrCl3 takes IrI3's. In rev-vdW-DF2 at 300 °C, 37 pairs of one metal's like chlorides, bromides and iodides, of which at least one was under 100 Pa, differed by a mean 0.8 powers of ten (6% of the free energy of vaporisation), and Mo's and Rh's fluorides by up to 4.", "crowding": "A fragment's binding weakens as in DFT's layers of it, or of one with the same two or more atoms other than H, and steeply beyond the densest, which a small cell can make too sharp for a large ligand. Any other, and NH3, is raised by the layer's spreading pressure times its van der Waals footprint, and if it's volatile by at most its binding. Any attraction in DFT's layers is left out, unless single atoms gather into islands. A gas with a calculated vapour pressure counts as volatile above 1e-4 Pa, a sharp switch that can itself start or stop the growth. Only this cycle's own layers lend their curves, so another cycle on this face may crowd the same fragment differently. A molecule that may lie on top of the layer takes almost no room, so one that evaporates slowly can pile up past a layer. A metal complex's saddle is raised as its reactants are, and any other by the mean of its two sides. There are no hydrogen bonds between unlike species, so NH3 and H2O are hindered too much. In 5678 of our rev-vdW-DF2 calculations of a fragment or a saddle in a layer of another, made after this rule was chosen, the mean rise was 0.52 eV, and 0.80 eV by this rule, whose mean error was 0.50 eV (77% of the rises' mean size). 40% of those layers were of O, CO, Cl or F, and 75% on pure metals. A full layer can jam, since a step's products need their whole size in it, which can give a false lack of growth. Growth can be very sensitive to those sizes: making one residue 7% smaller cut one cycle's a hundredfold, and giving fragments that differ only in H their own sizes, in place of one, moved some onsets by over 200 K, in several functionals alike. The model also assumes that H crowds only H, that bare metal atoms crowd only each other, that a co-reactant's own O, N, halogen, Si, B, Al or Zn species crowd only each other (but for O beside a halide or oxide precursor), and that all the rest crowd each other. In DFT's layers those groups do crowd each other. The assumption stands in for a real layer's defects and for reactions on top of it, so the groups' amounts can add up to more than a real face holds. One further run has a single group. Where a layer was calculated in two cells, and its lone fragment binds more strongly in the wider one than in the narrower, that gain is left out, as is any smaller repulsion."}, "checks_against_measurements": ["This model missed our pass mark against published processes (70% of each outcome right, and temperatures within 50 K, better than guessing their median and 75% in order). So did an earlier version, whose cases guided its changes. It ran at its own doses, on flat faces, and is fitted to no case, but wasn't built blind to any. Growth counted, self-limited or not, at any temperature that the paper tried, unless one foreign solid stayed favoured. The figures are rev-vdW-DF2's. Its new cases are too few for a pass. Of 6 processes that grew the metal, it grew it in 3, but all of those are just old cases with one more dose. In 6 that grew an oxide or a nitride, it grew no metal, but nothing else either. For 7 precursors, its temperatures of decomposition were a mean 219 K from the published ones (42% of the absolute temperature; +162 K with its sign), or 120 K (23%; +40 K) if their carbon can become graphite, against 85 K for guessing their median. Many of the published ones are only upper bounds, and one is disputed. On the old cases, which are no test of the changes, it grew the metal in 19 of the 24 that did (RPBE in 4, and rev-vdW-DF2 in 2 if every adsorbate crowds every other), and wrongly in 3 of the 11 that didn't. It was off by 78 K (16%; +58 K) in 18 lowest reported temperatures of growth, against 47 K for guessing, and by 267 K (50%; +255 K) in 8 of decomposition, or 126 K (24%; +37 K) with graphite, against 86 K. Temperatures outside 50 to 650 °C count as those ends, and without graphite 9 of the 15 precursors didn't decompose below 650 °C. Most of the processes that grew the metal burn the ligands of Ru, Rh or Ir, and none confirms the model's growth from a chloride, or of a silicide or an aluminide.", "Against the tabulated enthalpies of 26 whole reactions of 12 precursors (halides, carbonyls and RuO₄), for each molecule of precursor, the mean absolute error was 1.57 eV (47% of the mean size) in rev-vdW-DF2, 1.59 (47%) in r²SCAN+rVV10, 1.94 (57%) in optB88-vdW and 1.76 (52%) in RPBE. Every one was too far uphill in every method, so the methods' spread doesn't show this error. VASP repeated three of them in all but RPBE, and was a further 0.05 to 0.36 eV uphill (2% to 13% of the error). In rev-vdW-DF2, 93 differences between them of over 0.3 eV (5.1 on average) were 15% off, and 95% had the right sign. So rev-vdW-DF2 missed our pass mark (0.5 eV and 15%). For 3 that burn two precursors' ligands, the mean absolute error was 5.53 eV (8.9% of the mean size) in rev-vdW-DF2, 4.46 (7.1%) in r²SCAN+rVV10, 5.67 (9.1%) in optB88-vdW and 4.88 (7.8%) in RPBE. So rev-vdW-DF2 missed our pass mark (the same).", "Against 15 barriers of small molecules on Ru, Rh, Ir and NiAl, derived from measurements (three are those of functionals that match molecular beams, one of them RPBE), the mean absolute error was 0.41 eV (46% of the mean size) in rev-vdW-DF2, 0.50 (55%) in r²SCAN+rVV10, 0.35 (39%) in optB88-vdW and 0.16 (18%) in RPBE. On average rev-vdW-DF2 put the 7 from the gas 0.56 eV (77%) too low, the 5 splittings on the surface 0.29 eV (31%) too low and the 3 recombinations 0.28 eV (22%) too high. In rev-vdW-DF2, 29 differences between them of over 0.2 eV (0.87 on average) were 58% off, and 86% had the right sign. So rev-vdW-DF2 missed our pass mark (0.2 eV and 25%, with differences under 50% off and 85% right in sign). RPBE met it. Trends between faces are barely tested. No measured case had a halogen, a precursor or a large ligand, or was on Mo or a silicide.", "Against 9 binding energies of H, O and small molecules on Ru, Rh and Ir, derived from measurements, the mean absolute error was 0.33 eV (29% of the mean size) in rev-vdW-DF2, 0.49 (43%) in r²SCAN+rVV10, 0.33 (29%) in optB88-vdW and 0.29 (25%) in RPBE. In rev-vdW-DF2, all of them were too strong. RPBE's error is mostly that of NH₃ and two alkanes, which it binds too weakly or not at all. In rev-vdW-DF2, 7 differences between them of over 0.2 eV (0.61 on average) were 25% off, and 100% had the right sign. So rev-vdW-DF2 missed our pass mark (0.2 eV and 25%, with differences under 50% off and 85% right in sign). Trends between faces are barely tested. No measured case had a halogen, a precursor or a large ligand, or was on Mo or a compound."], "this_network": {"fragments": 69, "steps": {"with a saddle": 96, "with no saddle on their lowest proposed path": 1, "with an estimated top": 5, "dropped, since a fragment of theirs falls apart by itself": 1, "left out for want of a value": 1}, "layers": 15, "left_out": ["HCl* + O* → OH* + Cl*"]}, "how_steps_are_given": "Each functional's list is the reaction energy and the barrier (electronic, in eV), and log10 of the rate constant per second at 200, 300 and 400 °C. All are for the bare face, and count from reactants that lie apart, so crowding changes them. A rate is the constant times each reactant's coverage, and a landing's is for one site at its dose's pressure. The bonds and the prefactor are rev-vdW-DF2's, and the prefactor goes with the electronic barrier at 300 °C. The lists of fastest steps rank only scissions, chosen transfers and desorption, and not additions or most other reverse steps, which may be faster.", "cycle": {"simulation": "rev-vdW-DF2's at 250 °C", "outcome": "self-limited growth, off the film's composition", "its last cycle's balance for each Ir atom, to two figures, without traces but with side reactions, which an endless supply of gas can make huge": "Ir(CH2CHCH2)(CO)3(g) + 0.2 [AlCl3]2(g) + 0.52 H2(g) → 0.99 Ir(s) + 0.36 Al(CH2CHCH2)Cl2(g) + 0.62 CH3CHCH2(g) + 3 CO(g) + 0.41 HCl(g)", "route": "One closed route along that cycle's net flows, for one unit of Ir. Others run beside it, so its net reaction needn't be the balance. On balance this route takes up no AlCl3.", "net": {"reaction": "Ir(CH2CHCH2)(CO)3(g) + 1/2 H2(g) → Ir(s) + CH3CHCH2(g) + 3 CO(g)", "electronic energy, and free energy at 200, 300 and 400 °C with each gas at 1 bar, in eV": {"rev-vdW-DF2": [1.38, -0.47, -0.84, -1.2], "r²SCAN+rVV10": [1.48, -0.37, -0.74, -1.1], "optB88-vdW": [1.31, -0.54, -0.91, -1.27], "RPBE": [1.27, -0.59, -0.96, -1.32]}, "agreement": "The functionals agree on the sign at 300 °C, where they differ by up to 0.22 eV, or 26% of its mean size.", "by_other_methods": {"about": "Enthalpy at 298 K, partly from measurement. The gases and the solid's free atoms are in each method, in Gaussians, with rev-vdW-DF2's vibrations. The atoms condense by their elements' measured enthalpies of sublimation (CRC Handbook, 2000), and a compound forms from its elements in rev-vdW-DF2. It has no spin–orbit coupling, whose lowering of a heavy atom would put deposition further downhill. No rate or simulation uses it. Against the tabulated enthalpies of 12 reductions of gaseous halides and oxides by H₂, the mean absolute error was 0.46 eV (20% of the mean size) in ωB97M-V, 0.55 (23%) in ωB97M(2) and 0.35 (15%) in CCSD(T). So ωB97M-V missed our pass mark (0.5 eV and 15%). On the 26 reactions by which the slabs' methods were checked, the mean absolute error was 0.72 eV (21% of the mean size) in ωB97M-V, 0.85 (25%) in ωB97M(2) and 0.32 (9.4%) in CCSD(T). On the 3 that burn ligands, the mean absolute error was 1.68 eV (2.7% of the mean size) in ωB97M-V, 1.68 (2.7%) in ωB97M(2) and 0.32 (2.1%) in CCSD(T) (on the 1 that gave a value). No scored case had Rh or Ir.", "enthalpy_at_25_°C_eV": {"CCSD(T)": 0.76, "ωB97M-V": 0.5, "ωB97M(2)": 1.4}}}, "doses": [{"dose": "Ir(CH2CHCH2)(CO)3", "sum": "Ir(CH2CHCH2)(CO)3(g) → Ir(s) + CHCHCH* + 3 CO(g) + H2(g)", "steps": [{"step": "Ir(CH2CHCH2)(CO)3(g) → Ir(CH2CHCH2)(CO)3*", "rev-vdW-DF2": [-3.61, 0.0, 3.7, 3.6, 3.6], "r²SCAN+rVV10": [-4.06, 0.0, 3.7, 3.6, 3.6], "optB88-vdW": [-3.5, 0.0, 3.7, 3.6, 3.6], "RPBE": [-1.69, 0.0, 3.7, 3.6, 3.6]}, {"step": "Ir(CH2CHCH2)(CO)3* → Ir(CO)3* + CH2CHCH2*", "rev-vdW-DF2": [-0.46, 0.47, 9.1, 10.0, 10.6], "r²SCAN+rVV10": [-0.47, 0.56, 8.2, 9.2, 9.9], "optB88-vdW": [-0.42, 0.36, 10.3, 10.9, 11.4], "RPBE": [-0.65, 0.27, 11.2, 11.7, 12.1], "bonds_at_the_saddle": "Ir–C 3.47 Å", "log10_prefactor": 14.1}, {"step": "Ir(CO)3* → Ir(CO)2* + CO*", "rev-vdW-DF2": [-0.51, 0.12, 11.4, 11.6, 11.8], "r²SCAN+rVV10": [-0.62, 0.09, 11.7, 11.9, 12.0], "optB88-vdW": [-0.56, 0.11, 11.5, 11.7, 11.9], "RPBE": [-0.68, 0.1, 11.6, 11.8, 12.0], "bonds_at_the_saddle": "Ir–C 2.55 Å", "log10_prefactor": 12.7}, {"step": "Ir(CO)2* → Ir(CO)* + CO*", "rev-vdW-DF2": [0.03, 0.57, 6.6, 7.6, 8.3], "r²SCAN+rVV10": [0.0, 0.54, 6.9, 7.8, 8.5], "optB88-vdW": [0.04, 0.63, 5.9, 7.1, 7.8], "RPBE": [0.02, 0.74, 4.8, 6.1, 7.0], "bonds_at_the_saddle": "Ir–C 2.59 Å", "log10_prefactor": 12.6}, {"step": "CH2CHCH2* → CH2CHCH* + H*", "rev-vdW-DF2": [0.25, 0.9, 4.9, 6.3, 7.4], "r²SCAN+rVV10": [0.22, 0.88, 5.1, 6.5, 7.5], "optB88-vdW": [0.27, 0.94, 4.4, 6.0, 7.1], "RPBE": [0.29, 0.93, 4.6, 6.1, 7.2], "bonds_at_the_saddle": "C–H 1.45 Å", "log10_prefactor": 14.3}, {"step": "CH2CHCH* → CHCHCH* + H*", "rev-vdW-DF2": [-0.42, 0.36, 10.5, 11.0, 11.4], "r²SCAN+rVV10": [-0.5, 0.29, 11.3, 11.7, 11.9], "optB88-vdW": [-0.4, 0.44, 9.7, 10.3, 10.8], "RPBE": [-0.44, 0.38, 10.3, 10.9, 11.2], "bonds_at_the_saddle": "C–H 1.51 Å", "log10_prefactor": 14.2}, {"step": "Ir(CO)* → Ir* + CO*", "rev-vdW-DF2": [0.16, 0.66, 5.6, 6.8, 7.7], "r²SCAN+rVV10": [0.14, 0.62, 6.0, 7.2, 8.0], "optB88-vdW": [0.18, 0.73, 4.9, 6.2, 7.2], "RPBE": [0.21, 0.85, 3.6, 5.1, 6.2], "bonds_at_the_saddle": "Ir–C 2.38 Å", "log10_prefactor": 12.6}, {"step": "CO* → CO(g)", "times": "3", "rev-vdW-DF2": [2.19, 2.19, -6.7, -2.8, -0.1], "r²SCAN+rVV10": [2.42, 2.42, -9.0, -4.7, -1.7], "optB88-vdW": [2.11, 2.11, -5.8, -2.0, 0.6], "RPBE": [1.85, 1.85, -3.1, 0.2, 2.5], "log10_prefactor": 16.5}, {"step": "2 H* → H2*, with no saddle by assumption", "note": "Many starts of H2* fell apart as they relaxed on the learned potential PET-MAD, so the simulation lets it split and rejoin with no saddle, beside any path that has one. DFT didn't test that.", "reaction_energy_eV": {"rev-vdW-DF2": 1.2, "r²SCAN+rVV10": 1.43, "optB88-vdW": 1.09, "RPBE": 1.04}}, {"step": "H2* → H2(g)", "rev-vdW-DF2": [0.04, 0.04, 11.7, 11.6, 11.5], "r²SCAN+rVV10": [0.04, 0.04, 11.7, 11.6, 11.5], "optB88-vdW": [0.06, 0.06, 11.5, 11.5, 11.4], "RPBE": [-0.01, 0.0, 12.2, 12.0, 11.9], "log10_prefactor": 11.9}, {"step": "Ir* → Ir(s)", "reaction_energy_eV": {"rev-vdW-DF2": -1.71, "r²SCAN+rVV10": -1.82, "optB88-vdW": -1.55, "RPBE": -1.53}}]}, {"dose": "H2", "sum": "CHCHCH* + 3/2 H2(g) → CH3CHCH2(g)", "steps": [{"step": "H2(g) → H2*", "times": "3/2", "rev-vdW-DF2": [-0.04, 0.0, 5.8, 5.7, 5.7], "r²SCAN+rVV10": [-0.04, 0.0, 5.8, 5.7, 5.7], "optB88-vdW": [-0.06, 0.0, 5.8, 5.7, 5.7], "RPBE": [0.01, 0.01, 5.8, 5.7, 5.7]}, {"step": "H2* → 2 H*, with no saddle by assumption", "times": "3/2", "note": "Many starts of H2* fell apart as they relaxed on the learned potential PET-MAD, so the simulation lets it split and rejoin with no saddle, beside any path that has one. DFT didn't test that.", "reaction_energy_eV": {"rev-vdW-DF2": -1.2, "r²SCAN+rVV10": -1.43, "optB88-vdW": -1.09, "RPBE": -1.04}}, {"step": "CHCHCH* + H* → CH2CHCH*", "rev-vdW-DF2": [0.42, 0.79, 4.3, 5.8, 6.8], "r²SCAN+rVV10": [0.5, 0.79, 4.3, 5.8, 6.8], "optB88-vdW": [0.4, 0.84, 3.8, 5.3, 6.4], "RPBE": [0.44, 0.82, 3.9, 5.5, 6.5], "bonds_at_the_saddle": "C–H 1.51 Å", "log10_prefactor": 12.7}, {"step": "CH2CHCH* + H* → CH2CHCH2*", "rev-vdW-DF2": [-0.25, 0.65, 5.6, 6.8, 7.7], "r²SCAN+rVV10": [-0.22, 0.66, 5.5, 6.7, 7.6], "optB88-vdW": [-0.27, 0.68, 5.3, 6.6, 7.5], "RPBE": [-0.29, 0.64, 5.7, 6.9, 7.8], "bonds_at_the_saddle": "C–H 1.45 Å", "log10_prefactor": 12.5}, {"step": "CH2CHCH2* + H* → CH3CHCH2*", "rev-vdW-DF2": [0.26, 0.94, 2.3, 4.1, 5.3], "r²SCAN+rVV10": [0.3, 0.94, 2.4, 4.1, 5.4], "optB88-vdW": [0.18, 0.99, 1.9, 3.7, 5.0], "RPBE": [0.11, 0.94, 2.4, 4.1, 5.4], "bonds_at_the_saddle": "C–H 1.48 Å", "log10_prefactor": 12.4}, {"step": "CH3CHCH2* → CH3CHCH2(g)", "rev-vdW-DF2": [1.27, 1.27, 4.7, 6.9, 8.4], "r²SCAN+rVV10": [1.5, 1.5, 2.2, 4.8, 6.6], "optB88-vdW": [1.19, 1.19, 5.5, 7.6, 9.0], "RPBE": [0.43, 0.43, 13.0, 13.1, 13.1], "log10_prefactor": 18.0}]}]}, "competing_reactions": {"fastest_steps_of_each_reactant_and_ligand": {"Ir(CH2CHCH2)(CO)3*": [{"step": "Ir(CH2CHCH2)(CO)3* → Ir(CO)3* + CH2CHCH2*", "values": "as above"}, {"step": "Ir(CH2CHCH2)(CO)3* → Ir(CH2CHCH2)(CO)2* + CO*", "rev-vdW-DF2": [-0.88, 0.51, 7.7, 8.6, 9.2], "r²SCAN+rVV10": [-1.01, 0.5, 7.8, 8.7, 9.3], "optB88-vdW": [-0.86, 0.53, 7.5, 8.4, 9.1], "RPBE": [-1.22, 0.48, 8.0, 8.9, 9.4], "bonds_at_the_saddle": "Ir–C 2.60 Å", "log10_prefactor": 13.1}, {"step": "Ir(CH2CHCH2)(CO)3* + H* → Ir(CO)3* + CH3CHCH2*", "note": "Its top isn't a converged saddle, but is held where a learned potential's was.", "rev-vdW-DF2": [-0.2, 0.77, 5.9, 7.2, 8.2], "r²SCAN+rVV10": [-0.17, 0.87, 4.8, 6.3, 7.4], "optB88-vdW": [-0.24, 0.71, 6.6, 7.8, 8.7], "RPBE": [-0.54, 0.64, 7.3, 8.4, 9.2], "log10_prefactor": 14.0}, {"step": "Ir(CH2CHCH2)(CO)3* → Ir(CH2CHCH2)(CO)3(g)", "rev-vdW-DF2": [3.61, 3.61, -17.9, -11.3, -6.7], "r²SCAN+rVV10": [4.06, 4.06, -22.7, -15.3, -10.1], "optB88-vdW": [3.5, 3.5, -16.7, -10.3, -5.9], "RPBE": [1.69, 1.69, 2.6, 5.6, 7.7], "log10_prefactor": 20.4}], "AlCl3*": [{"step": "AlCl3* → AlCl2* + Cl*", "rev-vdW-DF2": [-0.02, 0.26, 10.0, 10.5, 10.8], "r²SCAN+rVV10": [-0.01, 0.16, 11.1, 11.4, 11.6], "optB88-vdW": [0.02, 0.32, 9.3, 9.9, 10.3], "RPBE": [-0.01, 0.35, 9.0, 9.6, 10.1], "bonds_at_the_saddle": "Al–Cl 3.45 Å", "log10_prefactor": 12.8}, {"step": "AlCl3* → AlCl3(g)", "rev-vdW-DF2": [2.08, 2.08, -4.7, -1.1, 1.5], "r²SCAN+rVV10": [2.29, 2.29, -7.0, -2.9, -0.1], "optB88-vdW": [2.08, 2.08, -4.7, -1.1, 1.5], "RPBE": [1.08, 1.08, 5.9, 7.7, 9.0], "log10_prefactor": 17.2}], "H2*": [{"step": "H2* → 2 H*, with no saddle by assumption", "values": "as above"}, {"step": "H2* → H2(g)", "values": "as above"}, {"step": "H2* → 2 H*", "rev-vdW-DF2": [-1.2, 0.11, 10.2, 10.4, 10.5], "r²SCAN+rVV10": [-1.43, 0.03, 11.0, 11.0, 11.1], "optB88-vdW": [-1.09, 0.13, 10.0, 10.2, 10.3], "RPBE": [-1.04, 0.21, 9.1, 9.5, 9.8], "bonds_at_the_saddle": "H–H 0.77 Å", "log10_prefactor": 11.3}], "CH2CHCH2*": [{"step": "CH2CHCH2* → CH2CHCH* + H*", "values": "as above"}], "CO*": [{"step": "CO* → CO(g)", "values": "as above"}, {"step": "CO* → C* + O*", "rev-vdW-DF2": [1.5, 2.81, -17.1, -12.0, -8.4], "r²SCAN+rVV10": [1.54, 3.0, -19.1, -13.7, -9.8], "optB88-vdW": [1.4, 2.82, -17.2, -12.1, -8.5], "RPBE": [2.09, 3.19, -21.1, -15.4, -11.3], "bonds_at_the_saddle": "C–O 1.79 Å", "log10_prefactor": 12.7}]}, "the_precursor_alone": {"about": "One dose and purge of the precursor on the clean face at 400 °C, in rev-vdW-DF2's simulation.", "gases_given_off_less_taken_up_per_nm2": {"CO(g)": 67, "C2H2(g)": 28, "H2(g)": 28, "Ir(CH2CHCH2)(CO)3(g)": -22, "CH3CHCH2(g)": 0.038}, "left_on_each_nm2": {"C2*": 5.6, "Ir*": 0.068}, "one_of_its_routes": "Ir(CH2CHCH2)(CO)3(g) → Ir(s) + 3/2 C2H2(g) + 3 CO(g) + H2(g)", "steps": [{"step": "Ir(CH2CHCH2)(CO)3(g) → Ir(CH2CHCH2)(CO)3*", "values": "as above"}, {"step": "Ir(CH2CHCH2)(CO)3* → Ir(CO)3* + CH2CHCH2*", "values": "as above"}, {"step": "Ir(CO)3* → Ir(CO)2* + CO*", "values": "as above"}, {"step": "Ir(CO)2* → Ir(CO)* + CO*", "values": "as above"}, {"step": "CH2CHCH2* → CH2CHCH* + H*", "values": "as above"}, {"step": "CH2CHCH* → CHCHCH* + H*", "values": "as above"}, {"step": "CHCHCH* → C2H2* + CH*", "rev-vdW-DF2": [0.21, 1.34, -0.8, 1.5, 3.2], "r²SCAN+rVV10": [0.02, 1.31, -0.5, 1.8, 3.4], "optB88-vdW": [0.35, 1.47, -2.3, 0.4, 2.2], "RPBE": [0.33, 1.5, -2.6, 0.1, 2.0], "bonds_at_the_saddle": "C–C 2.13 Å", "log10_prefactor": 13.3}, {"step": "Ir(CO)* → Ir* + CO*", "values": "as above"}, {"step": "CO* → CO(g)", "times": "3", "values": "as above"}, {"step": "2 CH* → C2H2*", "times": "1/2", "rev-vdW-DF2": [-1.17, 0.81, 3.3, 4.8, 5.9], "r²SCAN+rVV10": [-1.2, 0.86, 2.7, 4.4, 5.5], "optB88-vdW": [-1.25, 0.73, 4.1, 5.5, 6.5], "RPBE": [-1.05, 0.98, 1.5, 3.4, 4.7], "bonds_at_the_saddle": "C–C 2.18 Å", "log10_prefactor": 12.0}, {"step": "C2H2* → C2H2(g)", "times": "3/2", "rev-vdW-DF2": [2.75, 2.75, -11.4, -6.5, -3.0], "r²SCAN+rVV10": [3.1, 3.1, -15.1, -9.5, -5.6], "optB88-vdW": [2.6, 2.6, -9.8, -5.1, -1.8], "RPBE": [2.08, 2.08, -4.2, -0.5, 2.1], "log10_prefactor": 17.7}, {"step": "2 H* → H2*, with no saddle by assumption", "values": "as above"}, {"step": "H2* → H2(g)", "values": "as above"}, {"step": "Ir* → Ir(s)", "values": "as above"}]}, "by_thermodynamics": {"about": "Each reactant's most favourable overall reaction by itself or with the film, whatever its rate, among the calculated solids and this network's gases, by rev-vdW-DF2's free energy at 300 °C.", "Ir(CH2CHCH2)(CO)3": {"reaction": "2 IrAl(s) + Ir(CH2CHCH2)(CO)3(g) → Al2O3(s) + 3 Ir(s) + 19/4 C(s) + 5/4 CH4(g)", "electronic energy, and free energy at 200, 300 and 400 °C with each gas at 1 bar, in eV": {"rev-vdW-DF2": [-10.09, -9.28, -9.12, -8.95], "r²SCAN+rVV10": [-10.71, -9.9, -9.74, -9.56], "optB88-vdW": [-10.53, -9.72, -9.56, -9.38], "RPBE": [-6.9, -6.1, -5.93, -5.76]}, "agreement": "The functionals agree on the sign at 300 °C, where they differ by up to 3.81 eV, or 44% of its mean size."}, "AlCl3": {"reaction": "AlCl3(g) → 1/2 [AlCl3]2(g)", "electronic energy, and free energy at 200, 300 and 400 °C with each gas at 1 bar, in eV": {"rev-vdW-DF2": [-0.63, -0.22, -0.14, -0.06], "r²SCAN+rVV10": [-0.72, -0.3, -0.23, -0.15], "optB88-vdW": [-0.65, -0.24, -0.16, -0.08], "RPBE": [-0.46, -0.05, 0.03, 0.11]}, "agreement": "The functionals disagree on the sign at 300 °C, where they differ by up to 0.26 eV, or 186% of its mean size."}, "H2": "none"}, "decomposition_in_the_gas": {"method": "Single points in Gaussian bases in our DFT code, on PBE0-D3(BJ) structures, for the single steps that a search with the learned potential OrbMol-v2 found likeliest. Saddles have transition-state theory's rates, and bonds that break without one a ceiling, from rejoining at every collision. The rates are for 10 Pa of the vapour in 100 Pa of N2, and are forward ones alone, so less is lost where the products rejoin. Surfaces, chains and routes of several steps aren't counted, and can be far faster. Against 5 measured rates of silanes' and aluminium alkyls' eliminations at high pressure, the rates were off by a mean factor of 18.1 in ωB97M-V, 19.8 in PBE0-D3(BJ) and 86.0 in r²SCAN-D4. As free-energy barriers, in ωB97M-V, 8 differences between them of over 0.2 eV (0.68 on average) were 29% off, and 100% had the right sign. So ωB97M-V missed our pass mark (tenfold, with differences under 50% off and 85% right in sign). No transition metal's rate was checked, nor the slowing at low pressure. These rates aren't in the simulation.", "Ir(CH2CHCH2)(CO)3": {"fastest_at_400_°C": "Ir(CH2CHCH2)(CO)3 → Ir(CH2CHCH2)(CO)2 + CO", "log10 of a ceiling on the calculated channels' forward rate per second at 200, 300 and 400 °C": {"ωB97M-V": [6.3, 6.6, 6.7], "PBE0-D3(BJ)": [5.6, 6.2, 6.6], "r²SCAN-D4": [5.3, 6.1, 6.5], "ωB97M(2)": [5.9, 6.4, 6.7], "CCSD(T)": [6.3, 6.7, 6.7]}}, "AlCl3": {"fastest_at_400_°C": "AlCl3 → AlCl2 + Cl", "log10 of a ceiling on the calculated channels' forward rate per second at 200, 300 and 400 °C": {"ωB97M-V": [-40.4, -30.4, -24.0], "PBE0-D3(BJ)": [-38.6, -28.8, -22.6], "r²SCAN-D4": [-38.8, -29.1, -22.9], "ωB97M(2)": [-39.3, -29.6, -23.4], "CCSD(T)": [-39.3, -29.6, -23.4]}, "notes_on_the_results": {"doubts": ["The splitting of Al2Cl6 isn't counted as decomposition. In ωB97M-V, 0.134% of the formula units in 10 Pa are single AlCl3 at 100 °C, and 99.8% at 400 °C. The total lacks their reactions with each other, and the oligomers' own channels."]}}, "H2": {"fastest_at_400_°C": "H2 → 2 H", "log10 of a ceiling on the calculated channels' forward rate per second at 200, 300 and 400 °C": {"ωB97M-V": [-39.8, -31.6, -25.8], "PBE0-D3(BJ)": [-38.0, -30.1, -24.5], "r²SCAN-D4": [-39.4, -31.3, -25.6], "ωB97M(2)": [-39.8, -31.6, -25.8], "CCSD(T)": [-40.2, -31.9, -26.1]}}}}, "simulated_growth": {"about": "Simulated every 25 °C. Growth is the metal's atoms a nm² in the last cycle, and counts from 0.15. It's unlimited, as in chemical vapour deposition, if it's over 30 or if a dose of the precursor by itself still deposits over a quarter as much after 200 to 1,900 s of it, on the shared steps, which lack any traps or routes that this cycle's add. That deposit may then still be changing, by tenfold or more. What one reactant deposits otherwise is named at about that share, and etching is a net loss of the metal. Such rates assume an endless supply of gas. Self-limited growth needn't be saturated, since the cycle may clear the residues that stop a reactant by itself. A window is where growth is self-limited, the metal's share of the deposit is within 9 at.% of the film's, the precursor doesn't go on depositing with its residues, and no foreign solid is named. One is named only if it's favoured at the end of every dose (in unlimited growth, of the precursor's), among the elements and the incomplete set of compounds, nearly all binary, that were calculated. The face also has to hold over one atom a nm² of each of its foreign elements, even if only in whole ligands, so a solid may be favoured within a window too. Of several, the one that gains most for each of its atoms is named, though another may be more stable. Wherever growth passed those tests as self-limited, up to five cycles were also run with the precursor's dose 100 times as long, and likewise with that of any co-reactant with Al or Zn. The precursor's part of a deposit is its metal, and that co-reactant's is all the rest. Unless that part was then under 4.5 atoms a nm², or under 7.5 times the usual growth, whole runs followed with the dose 10 and 100 times as long, and one that swings gives its mean. A rise from one length to the next is steep if each usual dose's length adds over 0.15 atoms a nm², and over a quarter of the usual growth. Growth doesn't count as self-limited where that part passes 45 atoms a nm² (80 for the precursor on a metal, with a co-reactant of Si or B, or with one of Al or Zn where the precursor alone deposits under 0.15) with or after a steep rise, even if it then levels off. Where the hundredfold dose gave under 45, but over 13.5 and over 22.5 times the usual growth, a dose 1,000 times as long was run too, which counts only if its own rise is steep. All those runs start from the clean face, which a longer dose can poison sooner, so a rise can be missed. The amounts are given up to 400 °C, and not for the further runs. All four functionals put every checked deposition from a halide, a carbonyl or RuO4 too far uphill, by about half of its enthalpy's mean size, so a lack of growth, or etching, may be false even where they agree.", "doubt": "Any metal from the precursor by itself grows at this compound face's rates, though it would soon cover the face, so such growth may be false. At 350 to 400 °C in rev-vdW-DF2; 375 to 400 °C in r²SCAN+rVV10; 400 °C in RPBE the deposit rises in step with the precursor's dose, though the precursor alone deposits almost nothing. That run has only the shared steps, and may crowd the precursor's own O, N or Si differently, so either result may be false. The precursor's carbon has no sink in the model's main runs, so any that stays shuts the face, and limits the growth by assumption. A lack of deposition by the precursor alone, or a window's upper end, is therefore no sign that it's stable. In the other limit, if its carbon can also become graphite with no barrier, which may be too easy, the precursor alone first goes on depositing at 275 °C in rev-vdW-DF2. Only bare C atoms and chains become graphite, so any other fragments can jam the face, and delay that by over 100 K. Growth counts as self-limited at 650 °C in optB88-vdW; 625 to 650 °C in RPBE, though it's unlimited at a lower temperature. Only thresholds tell the two apart, so it may still rise in step with the dose.", "rev-vdW-DF2": {"°C": [100, 150, 200, 250, 300, 350, 400], "Ir in a cycle": [5.1, 6.2, 4.2, 5.8, 22], "Al in a cycle": [-0.0092, 0, 0, 0.088, 1.5, 1.3, 0.41], "Ir from the precursor alone, with no sink for its carbon": [0.013, 0, 0, 0.018, 0.082, 0.068, 0.028], "Ir from the precursor alone, if its residues can form solids, and its carbon graphite, with no barrier": [0.013, 0, 0, 0.018, 4.1, 5.8, 23], "atoms a nm² in a cycle with longer doses of Ir(CH2CHCH2)(CO)3": {"325 °C": {"times as long": [1, 10, 100], "Ir": [4.5, 8.8, 52], "Al": [1.5, 1.5, 1.5]}, "350 °C": {"times as long": [1, 10, 100], "Ir": [5.8, 22, 180], "Al": [1.3, 1.1, 1.1]}, "375 °C": {"times as long": [1, 10, 100], "Ir": [10, 63, 560], "Al": [0.81, 0.61, 0.61]}, "400 °C": {"times as long": [1, 10, 100], "Ir": [22, 180, 1600], "Al": [0.41]}}, "C left in broken ligands by its first dose": [1.1, 7.8, 12, 12, 12, 12, 11], "at_75_°C_where_the_cycles_give_no_growth": {"left_on_each_nm2": {"H*": 7.8, "Ir(CH2CHCH2)(CO)*": 3.1, "Cl*": 1.6, "AlHCl2*": 1.4}, "most_limiting_step": "Ir(CH2CHCH2)(CO)3* + H* → Ir(CO)3* + CH3CHCH2*, in the dose and purge of Ir(CH2CHCH2)(CO)3. Its barrier on the bare face is 0.77 eV. Made ten times faster both ways, it raises the growth a few cycles later from 0.00071 to 0.0063, the most of 18 tried that pile up no residue. Over the last 20 of 200 more cycles the mean growth is 0.0065 with that haste, and 0.0028 without."}}, "r²SCAN+rVV10": {"outcomes": {"50 °C": "no growth of IrAl", "75 to 100 °C": "no growth of IrAl, with solid Al2O3 favoured", "125 to 175 °C": "self-limited growth, off the film's composition, with solid Al2O3 favoured", "200 to 350 °C": "self-limited growth, off the film's composition", "375 to 400 °C": "growth, off the film's composition; the deposit rises steeply with a longer dose of Ir(CH2CHCH2)(CO)3, to several layers", "425 to 650 °C": "unlimited growth, off the film's composition, with solid C favoured"}, "°C": [100, 150, 200, 250, 300, 350, 400], "Ir in a cycle": [0, 3.1, 4.7, 6.1, 6.1, 5.3, 15], "Al in a cycle": [0, 0, 0, 0.028, 0.32, 1.6, 1.4], "Ir from the precursor alone, with no sink for its carbon": [0, 0.012, 0, 0.0068, 0.14, 0.1, 0.13], "Ir from the precursor alone, if its residues can form solids, and its carbon graphite, with no barrier": [0, 0.012, 0, 0.0068, 4.2, 5.1, 15], "atoms a nm² in a cycle with longer doses of Ir(CH2CHCH2)(CO)3": {"350 °C": {"times as long": [1, 10, 100], "Ir": [5.3, 15, 110], "Al": [1.6, 1.6, 1.7]}, "375 °C": {"times as long": [1, 10, 100], "Ir": [7.6, 40, 360], "Al": [1.5, 1.6, 1.6]}, "400 °C": {"times as long": [1, 10, 100], "Ir": [15, 120, 1100], "Al": [1.4, 1.4, 1.4]}}, "C left in broken ligands by its first dose": [12, 12, 12, 12, 12], "at_100_°C_where_the_cycles_give_no_growth": {"left_on_each_nm2": {"H*": 13, "Ir(CH2CHCH2)(CO)*": 3.0, "AlHCl2*": 2.1, "Cl*": 2.0}, "most_limiting_step": "None was found within a few cycles, but making Ir(CO)* → Ir* + CO* ten times faster both ways helps later. Over the last 20 of 200 more cycles the mean growth is 0.0013 with that haste, and 0.00075 without. No other step was followed so long."}}, "optB88-vdW": {"°C": [100, 150, 200, 250, 300, 350, 400], "Ir in a cycle": [5.0, 5.7, 4.8, 8.0], "Al in a cycle": [-0.0054, 0, 0, 0.027, 1.1, 0.37], "Ir from the precursor alone, with no sink for its carbon": [0.013, 0, 0, 0, 0.08, 0.12, 0], "Ir from the precursor alone, if its residues can form solids, and its carbon graphite, with no barrier": [0.013, 0, 0, 0, 0.083, 8.1], "atoms a nm² in a cycle with longer doses of Ir(CH2CHCH2)(CO)3": {"350 °C": {"times as long": [1, 10, 100], "Ir": [7.6, 39], "Al": [1.1, 0.84]}, "375 °C": {"times as long": [1, 10, 100], "Ir": [5.2, 16, 100], "Al": [0.84, 0.49, 0.43]}, "400 °C": {"times as long": [1, 10, 100], "Ir": [8.0, 40, 160], "Al": [0.37, 0.23, 0.23]}}, "still_changing_in_the_last_cycle": "125 °C", "C left in broken ligands by its first dose": [0.3, 6.4, 12, 12, 12, 10, 8.0], "at_75_°C_where_the_cycles_give_no_growth": {"left_on_each_nm2": {"H*": 5.8, "Ir(CH2CHCH2)(CO)*": 3.1, "AlCl2*": 2.2, "Cl*": 1.3}}}, "RPBE": {"outcomes": {"50 to 150 °C": "no growth of IrAl", "175 to 375 °C": "self-limited growth, off the film's composition", "400 to 425 °C": "growth, off the film's composition; the deposit rises steeply with a longer dose of Ir(CH2CHCH2)(CO)3, to several layers", "450 to 600 °C": "unlimited growth, off the film's composition, with solid C favoured", "625 to 650 °C": "self-limited growth, off the film's composition"}, "°C": [100, 150, 200, 250, 300, 350, 400], "Ir in a cycle": [0, 0.029, 3.9, 3.9, 4.2, 7.1], "Al in a cycle": [0, 0, 0.0056, 0.013, 0, 0.041, 0], "Ir from the precursor alone, with no sink for its carbon": [0.014, 0, 0.019, 0, 0.06, 0.89, 0], "Ir from the precursor alone, if its residues can form solids, and its carbon graphite, with no barrier": [0.014, 0, 0.019, 0, 0.06, 1.9, 7.1], "atoms a nm² in a cycle with longer doses of Ir(CH2CHCH2)(CO)3": {"375 °C": {"times as long": [1, 10, 100], "Ir": [4.8, 13, 91]}, "400 °C": {"times as long": [1, 10, 100], "Ir": [7.1, 35, 280]}}, "C left in broken ligands by its first dose": [12, 12, 12, 7.0, 2.0], "at_150_°C_where_the_cycles_give_no_growth": {"left_on_each_nm2": {"Ir(CH2CHCH)*": 3.8, "AlCl*": 0.85}, "most_limiting_step": "Ir(CH2CHCH)* → Ir* + CH2CHCH*, in the dose and purge of AlCl3. Its barrier on the bare face is 1.46 eV. Made ten times faster both ways, it raises the growth a few cycles later from 0.029 to 0.19, the most of 17 tried that pile up no residue. Over the last 20 of 200 more cycles the mean growth is 0.19 with that haste, and 0.029 without. It makes a bare adatom, which real growth may not need."}}, "rev-vdW-DF2, if every adsorbate crowds every other": {"50 to 100 °C": "no growth of IrAl", "125 °C": "self-limited growth, off the film's composition", "150 °C": "self-limited growth, off the film's composition, with solid Al2O3 favoured", "175 to 325 °C": "self-limited growth, off the film's composition", "350 to 400 °C": "growth, off the film's composition; the deposit rises steeply with a longer dose of Ir(CH2CHCH2)(CO)3, to several layers", "425 to 650 °C": "unlimited growth, off the film's composition, with solid C favoured"}}, "one_simulated_cycle": {"about": "Cycle 43 of rev-vdW-DF2's simulation at 250 °C, on each nm². Only the largest amounts are given.", "doses": [{"dose": "Ir(CH2CHCH2)(CO)3", "gases_given_off_less_taken_up": {"CO(g)": 19, "Ir(CH2CHCH2)(CO)3(g)": -6.2, "H2(g)": 4.0, "AlCl3(g)": 0.15, "C2H2(g)": 0.027}, "left_after_its_purge": {"CHCHCH*": 4.0, "Al(CH2CHCH2)Cl*": 2.1, "Cl*": 0.3, "AlCl*": 0.22, "Al(CH2CHCH2)Cl2*": 0.17, "AlCl2*": 0.15}, "change_in_solids": {"Ir(s)": 6.4, "IrAl(s)": -0.13}}, {"dose": "AlCl3", "gases_given_off_less_taken_up": {"Al(CH2CHCH2)Cl2(g)": 2.3, "[AlCl3]2(g)": -1.2, "C2H2(g)": 0.047, "AlCl3(g)": -0.023, "H2(g)": 0.013}, "left_after_its_purge": {"CHCHCH*": 3.9, "AlCl2*": 1.7, "Cl*": 1.6, "AlCl*": 1.2, "AlCl3*": 0.058}, "change_in_solids": {"IrAl(s)": -0.033, "Ir(s)": 0.033}}, {"dose": "H2", "gases_given_off_less_taken_up": {"H2(g)": -7.2, "CH3CHCH2(g)": 3.9, "HCl(g)": 2.5, "C2H4(g)": 0.069, "CH4(g)": 0.033}, "left_after_its_purge": {"AlCl*": 2.1, "AlCl2*": 0.54, "Cl*": 0.52}, "change_in_solids": {"IrAl(s)": 0.25, "Ir(s)": -0.25}}]}, "simulated_window_up_to_400_°C": {"rev-vdW-DF2": "none", "r²SCAN+rVV10": "none", "optB88-vdW": "none", "RPBE": "none", "agreement": "No functional has one.", "rev-vdW-DF2, if every adsorbate crowds every other": "none", "rev-vdW-DF2, if the steps whose tops weren't found have no barrier": "none", "rev-vdW-DF2, if a metal atom can join or leave the film with one halogen, as at a kink": "none", "self-limited growth, without the window's other conditions": {"rev-vdW-DF2": "100 to 325 °C", "r²SCAN+rVV10": "125 to 350 °C", "optB88-vdW": "100 to 375 °C", "RPBE": "175 to 375 °C"}}}